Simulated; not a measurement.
{"formula": "Zr3Cu4Si2", "space_group": "P-62m", "property": "phonon spectrum", "method": {"name": "harmonic phonons by finite displacements in r²SCAN", "program": "The DFT code for the forces and phonopy 4.13 for the interpolation, with our own scripts for the force constants and sums", "known_error": "In our tests on crystals that r²SCAN makes metals without moments, the entropy at 298 K was typically 2% from the measured one and at worst 13% too low (13 crystals), the highest optical frequency at Γ, without any longitudinal shift, typically 4% and at worst 14% (14), and the zone's boundary wasn't tested."}, "notes": ["The force constants are from frozen waves at 6 distinct wavevectors, on a superlattice that is at least 12 Å across.", "The electrons are smeared by 0.15 eV, which weakens any anomaly that comes from the Fermi surface.", "The sums over the modes are given whether or not the crystal survives to each temperature, and leave out anharmonicity, thermal expansion and the electrons' part.", "The k-points can move a metal's low modes far: in our tests a denser mesh raised one by half in one metal, and made a large imaginary one real in another.", "An instability that the Fermi surface causes between the calculated wavevectors could be missed, as could a weak one to a uniform strain.", "The Debye temperature is that of a Debye spectrum with the same mean frequency, and can lie far from the usual one, which rests on the sound waves.", "The dispersion's lines are in the reciprocal axes of the conventional cell, and run from Γ up to the wave that doubles the primitive cell. A point with * is interpolated, which is least sure for the lowest branches, and can make a real mode imaginary."], "values": {"has_imaginary_modes": false, "highest_frequency_cm-1": 383, "optical_frequencies_at_gamma_cm-1": [121, 142, 142, 144, 144, 153, 153, 155, 158, 173, 173, 181, 181, 194, 225, 225, 227, 228, 323, 323, 335, 335, 342, 378], "frequencies_at_zone_boundary_cm-1": {"M": [72, 90, 93, 114, 120, 137, 147, 151, 155, 156, 157, 158, 171, 177, 178, 181, 183, 205, 226, 228, 230, 325, 329, 334, 335, 352, 366], "L": [91, 111, 115, 125, 137, 143, 148, 149, 151, 155, 159, 163, 173, 175, 183, 183, 186, 195, 228, 231, 231, 316, 325, 339, 349, 377, 383], "A": [123, 123, 127, 127, 144, 145, 145, 146, 153, 153, 159, 160, 160, 165, 181, 184, 184, 190, 234, 234, 234, 319, 319, 345, 345, 372, 381]}, "dispersion_cm-1": {"(ζ, 0, 0)": {"ζ = 0": [0, 0, 0, 121, 142, 142, 144, 144, 153, 153, 155, 158, 173, 173, 181, 181, 194, 225, 225, 227, 228, 323, 323, 335, 335, 342, 378], "ζ = 1/4*": [47, 60, 81, 117, 121, 131, 141, 146, 148, 156, 161, 169, 174, 176, 179, 181, 191, 215, 226, 228, 228, 324, 327, 334, 335, 345, 373], "ζ = 1/2": [72, 90, 93, 114, 120, 137, 147, 151, 155, 156, 157, 158, 171, 177, 178, 181, 183, 205, 226, 228, 230, 325, 329, 334, 335, 352, 366]}, "(ζ, ζ, 0)": {"ζ = 0": [0, 0, 0, 121, 142, 142, 144, 144, 153, 153, 155, 158, 173, 173, 181, 181, 194, 225, 225, 227, 228, 323, 323, 335, 335, 342, 378], "ζ = 1/3*": [86, 86, 91, 119, 127, 127, 150, 150, 160, 160, 163, 163, 166, 170, 174, 187, 187, 187, 228, 229, 229, 325, 331, 331, 337, 359, 359], "ζ = 1/2": [72, 90, 93, 114, 120, 137, 147, 151, 155, 156, 157, 158, 171, 177, 178, 181, 183, 205, 226, 228, 230, 325, 329, 334, 335, 352, 366]}, "(0, 0, ζ)": {"ζ = 0": [0, 0, 0, 121, 142, 142, 144, 144, 153, 153, 155, 158, 173, 173, 181, 181, 194, 225, 225, 227, 228, 323, 323, 335, 335, 342, 378], "ζ = 1/4": [80, 80, 109, 141, 143, 143, 150, 150, 154, 154, 154, 158, 163, 163, 173, 173, 183, 203, 230, 230, 231, 323, 323, 339, 339, 363, 368], "ζ = 1/2": [123, 123, 127, 127, 144, 145, 145, 146, 153, 153, 159, 160, 160, 165, 181, 184, 184, 190, 234, 234, 234, 319, 319, 345, 345, 372, 381]}}, "density_of_states": {"bin_width_cm-1": 20, "percent_of_modes": [0, 0, 1, 2, 4, 5, 9, 18, 18, 9, 2, 11, 0, 0, 0, 1, 11, 4, 5, 1]}, "mean_frequency_cm-1": 201, "mean_frequency_by_element_cm-1": {"Zr": 169, "Cu": 165, "Si": 322}, "debye_temperature_of_the_mean_frequency_K": 386, "widest_gap_cm-1": 79, "branch_groups": [{"branches": 21, "range_cm-1": [0, 235], "kinetic_energy_percent": {"Cu": 56, "Zr": 41}}, {"branches": 6, "range_cm-1": [314, 383], "kinetic_energy_percent": {"Si": 89}}], "zero_point_energy_meV_per_atom": 37.4, "vibrational_free_energy_meV_per_atom": {"50 K": 37, "100 K": 35, "200 K": 20, "298 K": -5, "600 K": -125, "1000 K": -342}, "vibrational_entropy_J_per_K_mol_atoms": {"50 K": 1.8, "100 K": 8.1, "200 K": 20.2, "298 K": 29.0, "600 K": 45.6, "1000 K": 58.1}, "isochoric_heat_capacity_J_per_K_mol_atoms": {"50 K": 4.9, "100 K": 13.6, "200 K": 20.7, "298 K": 22.8, "600 K": 24.4, "1000 K": 24.7}, "isochoric_specific_heat_at_298_K_J_per_g_K": 0.352, "mean_on_site_force_constant_N_per_m": {"Zr": 171, "Cu": 111, "Si": 179}, "rms_displacement_along_one_axis_at_298_K_Å": {"Zr": 0.066, "Cu": 0.077, "Si": 0.067}, "rms_displacement_along_one_axis_at_0_K_Å": {"Zr": 0.035, "Cu": 0.042, "Si": 0.046}, "rms_displacement_by_axis_at_298_K_Å": {"Zr": {"c": 0.066, "perpendicular to c": 0.065}, "Cu": {"c": 0.078, "perpendicular to c": 0.076}, "Si": {"c": 0.062, "perpendicular to c": 0.07}}}, "structure": {"cell": {"a": 6.332, "c": 3.987}, "sites": [["Zr", "3f", 0.4101, 0, 0], ["Cu", "1a", 0, 0, 0], ["Cu", "3g", 0.7539, 0, 0.5], ["Si", "2d", "1/3", "2/3", 0.5]], "relaxed_in": "r²SCAN", "starting_structure": "a measured one from the Crystallography Open Database"}, "ground_state": {"method": "r²SCAN", "program": "dft", "energy_above_hull_meV_per_atom": 0, "magnetic_order": "none"}, "notes_on_the_results": {"notes": ["The zone's boundary is listed only where a wave doubles the cell. The softest mode there has 64% of its kinetic energy on Zr and 29% on Cu, and moves the atoms mostly perpendicular to c. Zr moves furthest."]}, "run_times": {"this_property": ["r²SCAN single point (9 atoms, 1,024 k-points): 22 s on 4 vCPUs (AMD EPYC).", "r²SCAN single point, 39 runs: from 30 s (9 atoms, 1,024 k-points) to 4.0 min (36 atoms, 256 k-points) on 16 vCPUs, summing to 74 min.", "phonopy, phonon spectrum and thermal properties from given force constants (9 atoms): 2 s on 4 vCPUs (AMD EPYC).", "phonopy, phonon density of states from given force constants (9 atoms): 2 s on 4 vCPUs (AMD EPYC).", "phonopy, phonon dispersion from given force constants (9 atoms): 2 s on 4 vCPUs (AMD EPYC).", "Together these used 20 vCPU-hours."]}}